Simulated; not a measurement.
{"formula": "MgPtAu", "space_group": "Cmcm", "property": "relaxed structure and formation energy", "method": {"name": "r²SCAN", "program": "our DFT code", "known_error": "On alloys and other crystals with few anions or none in our tests, it missed measured formation enthalpies by 0.05 eV per atom and volumes by 1.5% on average. Its competing phases and elements may have used any of our builds. Put on one zero, their energies agreed within 0.13 meV per atom in nine of ten, but about one magnetic run in fifty ended in another state."}, "notes": ["A learned potential took the relaxation's first steps, and DFT finished it. No distortion of lower symmetry was looked for, except any that an order of spins or orbitals brings, so the crystal may be unstable against one.", "The values with spin–orbit coupling rest on a further run, with no atom moved. All the others leave it out. In our tests on six compounds, our DFT code and VASP differed by 0.01 eV per atom on average in the coupling's effect on the formation energy.", "The hull is built from a list of measured and predicted phases of these elements, in the same method. Most of those were relaxed by a learned potential and then loosely by DFT, which in a few left the potential's cell as it was.", "In our tests the cohesive energies of 22 transition metals missed by 0.4 eV per atom on average, and a compound carries its elements' errors in proportion.", "The states at the Fermi level are averaged over about 0.1 eV.", "The formation energy is relative to hcp Mg, fcc Pt and fcc Au.", "Our list of phases has no other structure of this formula, so none was compared."], "values": {"formation_energy_eV_per_atom": -0.574, "energy_above_hull_meV_per_atom": 76, "cohesive_energy_eV_per_atom": 4.18, "band_gap_eV": 0.0, "states_at_fermi_level_per_eV_per_atom": 0.3, "unenhanced_sommerfeld_coefficient_mJ_per_K2_per_mol_of_atoms": 0.72, "density_g_per_cm3": 14.01, "volume_Å3_per_atom": 16.45, "magnetic_order": "none", "formation_energy_with_spin_orbit_eV_per_atom": -0.563, "band_gap_with_spin_orbit_eV": 0.0, "states_at_fermi_level_with_spin_orbit_per_eV_per_atom": 0.32, "dimensions_of_bonding": 3, "is_polar": false, "nearest_neighbours_Å": {"Mg–Pt": 2.69, "Au–Au": 2.84}, "neighbours": {"Mg": "4 Pt (2 at 2.69 and 2 at 2.74 Å), 6 Au (4 at 2.85 and 2 at 2.98 Å) and 2 Mg at 3.20 Å [cuboctahedron]", "Pt": "4 Mg (2 at 2.69 and 2 at 2.74 Å), 4 Pt at 2.84 Å and 4 Au (2 at 2.87 and 2 at 2.91 Å) [cuboctahedron]", "Au": "2 Au at 2.84 Å, 6 Mg (4 at 2.85 and 2 at 2.98 Å) and 4 Pt (2 at 2.87 and 2 at 2.91 Å) [cuboctahedron]"}, "lowest_mixture_of_other_formulas": [{"formula": "MgPtAu2", "space_group": "P4/mmm", "share_of_atoms": 0.667, "formation_energy_eV_per_atom": -0.52, "structure_is_from": "Alexandria"}, {"formula": "MgPt", "space_group": "P4/mmm", "share_of_atoms": 0.333, "formation_energy_eV_per_atom": -0.912, "structure_is_by_analogy": true}], "energy_above_that_mixture_meV_per_atom": 76}, "structure": {"cell": {"a": 3.953, "b": 12.264, "c": 4.07}, "sites": [["Mg", "4c", 0, 0.1006, 0.25], ["Pt", "4c", 0, 0.7499, 0.25], ["Au", "4c", 0, 0.4191, 0.25]], "relaxed_in": "r²SCAN", "before_relaxation": {"source": "a calculated one from the Alexandria database", "space_group": "Cmcm", "cell": {"a": 3.985, "b": 12.343, "c": 4.128}, "sites": [["Mg", "4c", 0, 0.1009, 0.25], ["Pt", "4c", 0, 0.7496, 0.25], ["Au", "4c", 0, 0.4188, 0.25]]}}, "notes_on_the_results": {"notes": ["No lower state came from starting with parallel spins."]}, "run_times": {"relaxation_and_ground_state": ["The learned potential PET-MAD, first guess at the structure, which DFT may not use (6 atoms): 17 s on 4 vCPUs (AMD EPYC).", "Our DFT code, r²SCAN single point, 5 runs (6 atoms): from 9 s (288 k-points, light settings) to 19 s (864 k-points) on 4 vCPUs (Intel Xeon), summing to 73 s.", "Our DFT code, r²SCAN relaxation (6 atoms, 400 k-points, 5 steps): 26 s on 4 vCPUs (Intel Xeon).", "Our DFT code, r²SCAN relaxation (6 atoms, 864 k-points, 4 steps): 8 s on 16 vCPUs (AMD EPYC).", "Our DFT code, r²SCAN single point with band energies (6 atoms, 480 k-points, bands at 358 k-points): 7 s on 16 vCPUs (AMD EPYC).", "Our DFT code, r²SCAN single point with density of states (6 atoms, 300 k-points, 2,400-point k-mesh for the density of states): 7 s on 16 vCPUs (AMD EPYC).", "Our DFT code, r²SCAN+SOC single point with density of states (6 atoms, 300 k-points, 2,400-point k-mesh for the density of states): 15 s on 16 vCPUs (AMD EPYC).", "Together these used 18 vCPU-minutes."]}}